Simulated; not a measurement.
{"formula": "MgVO2", "space_group": "R-3m", "property": "surface energy and band edges", "of": {"face": "(1 0 -1 10)", "termination": "O, with MgV at 0.71 Å beneath it as cut"}, "method": {"name": "r²SCAN+U (U = 1 eV on V) on a slab", "program": "dft", "known_error": "Magnets with a gap are untested, and on ten faces of other crystals ionisation energies were on average 0.8 eV too low in r²SCAN and 0.4 eV off in HSE06, and up to 1.7 and 1.1 too low. No slab in those tests had a U."}, "notes": ["The slab was started in the crystal's magnetic order, and no other was tried at the face.", "The band edges are the crystal's own, and leave out the face's states in the gap.", "The moments are sizes, for each element's outermost atoms, however deep those lie. Each is within a sphere whose radius is about 0.4 of its atom's shortest bond, so a change in that bond at the face changes the value by that alone.", "The cut isn't flat, but goes round some atoms.", "The cut breaks 26.9 Mg–O (2.07 to 2.11 Å) and 6.7 V–O (2.15 to 2.19 Å) bonds per nm², for the two new faces together.", "With a U, the d or f electrons at a face may have several states, and no other was sought.", "The slab is bare and stoichiometric. A learned potential (PET-OMat) chose its cut and starting positions, from which r²SCAN+U relaxed it, with its middle held. A reconstruction may have been missed.", "The remaining notes are on the crystal's structure and ground state.", "In our tests on oxides, the gap in r²SCAN with a U missed measured ones by 0.5 eV on average, and was about as often too wide as too narrow.", "r²SCAN+U can choose the wrong magnetic order, or give one to a crystal that really has none."], "caution": "The crystal's structure or ground state is in some doubt; see the notes after the results.", "structure": {"cell": {"a": 2.988, "c": 14.989}, "sites": [["Mg", "3a", 0, 0, 0], ["V", "3b", 0, 0, 0.5], ["O", "6c", 0, 0, 0.2542]], "relaxed_in": "r²SCAN+U (U = 1 eV on V)", "starting_structure": "a calculated one from the Open Quantum Materials Database", "slab": {"atoms": 208, "thickness_A": 16.9, "surface_cell": {"a": 11.64, "b": 11.58, "gamma": 62.1}}}, "values": {"surface_energy_J_per_m2": 2.07, "ionisation_energy_eV": 4.26, "electron_affinity_eV": 1.83, "gap_at_face_eV": 0.64, "filled_surface_states_above_valence_top_eV": 0.17, "empty_surface_states_below_conduction_bottom_eV": 1.62, "tensile_surface_stress_averaged_over_directions_N_per_m": 0.8, "outer_atoms_move_out_from_slab_middle_A": {"O": {"least": -0.27, "greatest": -0.15}}, "moment_within_spheres_of_topmost_atoms_μB": {"V": 1.42}, "their_moment_within_spheres_in_the_crystal_μB": {"V": 2.18}}, "ground_state": {"method": "r²SCAN+U", "program": "dft", "energy_above_hull_meV_per_atom": 0, "magnetic_order": "antiferromagnetic"}, "notes_on_the_results": {"notes": ["A calculation of the band edges in HSE06 failed.", "The remaining notes are on the crystal's structure and ground state.", "The lowest calculated mixture of competing phases rests on the fitted energy of V, with which that metal's compounds are usually off by 0.1 eV for each of its atoms, and seldom by over 0.3. Alloys and other metal-rich compounds of V are left out in r²SCAN+U, and one of them might lower the mixture.", "A non-collinear magnetic order, of which none was calculated, is likely to be lower.", "In its magnetic order, a distortion strains the crystal by up to 0.5% and shifts atoms by up to 0.05 Å, which is averaged out in the structure that is given."]}, "run_times": {"this_property": ["The learned potential PET-OMat, first guess at the structure, which DFT may not use (16 atoms): 9 s on 4 vCPUs (AMD EPYC).", "The learned potential PET-OMat, screening and relaxations of candidate slabs, 5 runs: from 9 s (at most 96 atoms) to 4.5 min (at most 96 atoms, 7 faces) on 16 vCPUs (AMD EPYC), summing to 9.7 min.", "r²SCAN+U relaxation in a fixed cell, 8 runs (spin-polarised, cell with vacuum): from 65 s (80 atoms, 6 k-points, 7 steps) to 8.1 min (208 atoms, 4 k-points, 3 steps) on 16 vCPUs (AMD EPYC), summing to 34 min.", "r²SCAN+U single point, 17 runs (spin-polarised): from 10 s (16 atoms, 96 k-points) to 9.2 min (208 atoms, 9 k-points, cell with vacuum) on 16 vCPUs (AMD EPYC), summing to 45 min.", "r²SCAN+U single point with band energies, 4 runs (spin-polarised, cell with vacuum): from 4.7 min (128 atoms, 15 k-points, bands at 17 k-points) to 15 min (208 atoms, 9 k-points, bands at 14 k-points) on 16 vCPUs (AMD EPYC), summing to 38 min.", "r²SCAN+U single point with band energies (16 atoms, 48 k-points, bands at 1 k-point, spin-polarised): 12 s on 4 vCPUs (AMD EPYC).", "HSE06 single point with band energies (16 atoms, 48 k-points, bands at 1 k-point, spin-polarised): 36 s on 16 vCPUs (AMD EPYC).", "HSE06 single point (80 atoms, 6 k-points, spin-polarised, cell with vacuum): 83 min on 32 vCPUs (AMD EPYC).", "HSE06 single point, 2 runs (64 atoms, 6 k-points, spin-polarised, cell with vacuum): 69 to 81 min each on 16 vCPUs (AMD EPYC).", "HSE06 single point, out of memory (144 atoms, 4 k-points, spin-polarised, cell with vacuum): 70 s on 16 vCPUs (AMD EPYC).", "Together these used 119 vCPU-hours.", "These runs were for 4 cuts of its faces together."]}}